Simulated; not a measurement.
{"material": "amorphous In₂ZnO₄", "nominal_atomic_percent": {"In": 28.57, "O": 57.14, "Zn": 14.29}, "how_its_cells_were_made": "The learned potential PET-MAD-S 1.6 cooled 6 melts of about 98 atoms (starting temperature 3000 to 3400 K) at 67 to 200 K/ps, with its pressure corrected to DFT's, to 45% of their starting temperature, and then to 300 K in a few ps. VASP, in r²SCAN+rVV10 without spin, then relaxed each glass's atoms and volume at 0 K. Springs kept the hot anions from pairing. So fast a quench leaves more disorder than a real glass has, and the composition may really crystallise or unmix.", "cell": "Number 5 of 6. One cell's values scatter about the glass's.", "atoms_in_the_cell": {"In": 28, "O": 56, "Zn": 14}, "structure": {"method": "A learned potential's quench, last relaxed in r²SCAN+rVV10 by our DFT code.", "cubic_cell_side_angstrom": 10.948, "positions_angstrom": {"In": [[4.61, 6.97, 3.61], [4.47, 6.83, 6.87], [1.82, 8.76, 5.2], [7.37, 10.84, 10.66], [4.74, 9.83, 1.22], [0.4, 2.21, 10.93], [4.28, 9.02, 9.22], [8.79, 1.07, 2.72], [6.93, 1.57, 5.35], [9.46, 7.68, 5.92], [7.15, 7.73, 9.01], [8.09, 2.03, 8.35], [4.88, 1.37, 8.08], [9.5, 5.04, 8.77], [5.82, 4.59, 9.09], [4.6, 10.3, 4.59], [9.96, 8.15, 10.77], [8.92, 6.13, 2.94], [3.73, 3.62, 5.37], [10.34, 0.45, 5.4], [7.53, 9.27, 3.19], [8.49, 3.27, 0.46], [1.15, 5.49, 6.82], [9.94, 10.0, 8.09], [0.66, 3.08, 3.07], [5.27, 1.76, 2.24], [6.5, 4.25, 3.04], [9.64, 3.99, 5.44]], "O": [[1.46, 9.08, 3.0], [0.48, 9.21, 9.42], [0.7, 1.17, 3.85], [9.51, 3.3, 7.51], [0.38, 0.62, 7.27], [8.93, 1.46, 10.25], [4.95, 5.43, 5.09], [1.42, 2.53, 9.15], [1.17, 6.82, 5.24], [2.68, 10.57, 5.41], [8.33, 8.62, 7.34], [3.95, 8.14, 5.22], [10.61, 4.97, 3.55], [5.72, 6.38, 10.11], [2.49, 4.0, 3.74], [8.69, 9.46, 9.76], [4.54, 3.07, 9.3], [8.22, 10.35, 1.55], [9.41, 10.29, 3.87], [6.62, 0.19, 3.79], [8.02, 5.05, 1.44], [0.69, 5.72, 8.82], [10.86, 9.22, 6.1], [0.89, 7.09, 0.21], [6.62, 0.5, 8.75], [5.55, 0.65, 0.55], [0.73, 3.62, 5.94], [10.1, 2.38, 1.75], [1.55, 3.81, 1.15], [3.02, 7.7, 8.17], [3.19, 4.96, 7.11], [6.57, 2.92, 6.95], [5.65, 8.55, 7.73], [5.56, 0.19, 6.29], [5.97, 9.06, 10.54], [6.28, 6.35, 2.64], [3.8, 0.24, 2.75], [10.25, 4.04, 10.49], [3.3, 10.86, 8.76], [3.11, 9.06, 0.18], [9.57, 7.84, 1.85], [8.62, 0.4, 6.89], [5.4, 8.9, 2.99], [7.32, 2.45, 2.09], [8.8, 6.7, 9.78], [5.41, 2.73, 4.25], [7.9, 4.77, 4.55], [9.82, 5.81, 6.67], [3.33, 2.18, 6.85], [1.26, 0.48, 0.74], [4.96, 3.8, 1.64], [6.31, 5.9, 7.53], [2.92, 6.43, 2.45], [8.28, 7.64, 4.25], [7.68, 3.86, 9.52], [8.97, 2.06, 4.69]], "Zn": [[1.48, 7.48, 9.25], [2.87, 3.49, 8.44], [2.11, 7.93, 1.46], [6.5, 6.14, 0.79], [10.52, 9.15, 2.84], [2.31, 0.46, 7.08], [6.65, 4.76, 6.04], [0.37, 2.54, 7.57], [1.83, 0.15, 2.62], [1.89, 10.47, 10.18], [1.51, 5.77, 3.68], [3.23, 4.42, 1.87], [6.94, 10.06, 7.21], [0.75, 5.2, 0.02]]}}, "density": {"method": "The volume that VASP's r²SCAN+rVV10 gave after the learned potential's quench.", "known_error": "It was 4% from the measured density (root mean square) in 45 oxide glasses and dense films.", "g_per_cm3": 6.36}, "thermal_conductivity": {"method": "Calculated by the harmonic theory of Allen and Feldman, in r²SCAN+rVV10 without spin, by our plane-wave PAW DFT code. That relaxed the cell's atoms again at its volume, to 0.003 eV/Å, and found its force constants by perturbation theory, at 500 eV and Γ. They were interpolated to 4×4×4 wavevectors, with the long-ranged forces of the Born charges. A mode's diffusivity sums its couplings to the others by the heat flux, and we gave that sum's delta function a Gaussian's standard deviation of 0.99 meV, which is four spacings of the lower half of the modes. The modes have Bose–Einstein statistics, and the structure is frozen at every temperature. Anharmonicity, the long free paths of sound waves, any electrons' heat and a film's interfaces are left out.", "known_error": "It usually reads low, and it failed its check on films. For about 55 bulk oxide glasses at room temperature, it gave a median 0.8 of the measured value, and 0.65 to 1.1 for eight in ten. About a quarter of those were measured as diffusivities, which we multiplied by our own heat capacities. For 19 oxide and nitride films the median was 0.8 too, but that range was 0.5 to 1.6, and it predicted the changes between one laboratory's films no better than assuming none. In–Zn and In–Ga–Zn oxides read 0.45 to 0.75, and no oxide of Hf or Zr could be checked. Other temperatures are nearly unchecked, and the cold values can be much lower still, as Si₃N₄'s was at 100 K.", "at_300_k_w_per_m_k": 0.743, "along_x_y_and_z_at_300_k_w_per_m_k": [0.698, 0.786, 0.745], "by_temperature_w_per_m_k": {"100 K": 0.429, "150 K": 0.556, "200 K": 0.644, "250 K": 0.703, "300 K": 0.743, "400 K": 0.791, "500 K": 0.817, "600 K": 0.832}}, "dielectric_response": {"method": "Perturbation theory in r²SCAN+rVV10 by our DFT code, on a shifted 2×2×2 mesh, with the ions' part from the harmonic modes at Γ. One soft mode can dominate that part in a cell.", "known_error": "These weren't themselves checked against measurements. In 356 oxide cells both constants were a median 2% above those of a method in VASP, whose static constant erred by about 25% against measured oxides. That one was 1.6 to 1.8 times too high for five of nine films with much La or Zr, and only 0.4 to 0.6 of the four highest measured constants, those of Nb₂O₅, SrTa₂O₆, LaLuO₃ and a bismuth borate.", "electronic_dielectric_constant": 4.44, "static_dielectric_constant": 13.9, "mean_born_charges_e": {"In": 3.19, "O": -2.12, "Zn": 2.08}}, "notes_on_the_results": {"remarks": ["2 of the 6 melts showed Bragg peaks at first, and ended amorphous only when cooled again, faster."]}, "run_times": ["r²SCAN+rVV10 relaxation, perturbation theory with a field and Allen–Feldman sums in our DFT code (98 atoms): 749 s on 16 vCPUs (AMD EPYC)."]}